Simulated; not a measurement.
{"formula": "Y3Si5ON9", "space_group": "Pbcm", "property": "electric field gradients and quadrupole couplings", "method": {"name": "r²SCAN", "program": "dft", "known_error": "In our tests on 74 crystals, 83 quadrupole couplings of various elements lay typically 10% from the measured ones, and within 25% four times in five, though small ones can be far off."}, "notes": ["The gradients are for atoms at rest. Vzz is the tensor's principal value of largest size. A coupling is the size of eQVzz/h, for the isotope's tabulated quadrupole moment Q (Stone, IAEA, INDC(NDS)-0833, 2021). A site's number counts its element's sites in the structure's order.", "The remaining notes are on the crystal's structure and ground state.", "The gap in r²SCAN is typically 20 to 30% too narrow, by our tests."], "caution": "Some of these results are doubtful; see the notes after them.", "values": {"sites": {"Y1": {"Vzz_1e21_V_per_m2": 9.16, "asymmetry": 0.44}, "Y2": {"Vzz_1e21_V_per_m2": -12.5, "asymmetry": 0.47}, "Si1": {"Vzz_1e21_V_per_m2": -0.55, "asymmetry": 0.08}, "Si2": {"Vzz_1e21_V_per_m2": -1.36, "asymmetry": 0.64}, "Si3": {"Vzz_1e21_V_per_m2": -2.55, "asymmetry": 0.05}, "Si4": {"Vzz_1e21_V_per_m2": -2.51, "asymmetry": 0.59}, "O": {"Vzz_1e21_V_per_m2": 3.65, "asymmetry": 0.3, "isotope": "17O", "quadrupole_coupling_size_MHz": 2.26, "highest_NQR_line_MHz": 0.666}, "N1": {"Vzz_1e21_V_per_m2": 3.07, "asymmetry": 0.36, "Vzz_axis": "towards a neighbouring Si", "isotope": "14N", "quadrupole_coupling_size_MHz": 1.52, "highest_NQR_line_MHz": 1.28}, "N2": {"Vzz_1e21_V_per_m2": -2.91, "asymmetry": 0.2, "Vzz_axis": "at 76° to its shortest bond (to Si)", "isotope": "14N", "quadrupole_coupling_size_MHz": 1.44, "highest_NQR_line_MHz": 1.15}, "N3": {"Vzz_1e21_V_per_m2": 2.11, "asymmetry": 0.57, "Vzz_axis": "towards a neighbouring Si", "isotope": "14N", "quadrupole_coupling_size_MHz": 1.04, "highest_NQR_line_MHz": 0.929}, "N4": {"Vzz_1e21_V_per_m2": 2.05, "asymmetry": 0.94, "Vzz_axis": "at 24° to its shortest bond (to Si)", "isotope": "14N", "quadrupole_coupling_size_MHz": 1.01, "highest_NQR_line_MHz": 0.999}, "N5": {"Vzz_1e21_V_per_m2": -1.7, "asymmetry": 0.82, "Vzz_axis": "at 86° to its shortest bond (to Si)", "isotope": "14N", "quadrupole_coupling_size_MHz": 0.84, "highest_NQR_line_MHz": 0.801}, "N6": {"Vzz_1e21_V_per_m2": -2.19, "asymmetry": 0.77, "Vzz_axis": "at 69° to its shortest bond (to Si)", "isotope": "14N", "quadrupole_coupling_size_MHz": 1.08, "highest_NQR_line_MHz": 1.02}}}, "structure": {"cell": {"a": 4.974, "b": 16.15, "c": 10.664}, "sites": [["Y", "4d", 0.2961, 0.204, 0.25], ["Y", "8e", 0.3375, 0.0999, 0.5713], ["Si", "4c", 0.8176, 0.25, 0], ["Si", "4d", 0.2511, 0.83, 0.25], ["Si", "4d", 0.3901, 0.027, 0.25], ["Si", "8e", 0.1042, 0.5762, 0.1037], ["O", "4d", 0.0818, 0.3329, 0.25], ["N", "4a", 0, 0, 0], ["N", "4d", 0.0588, 0.0629, 0.25], ["N", "4d", 0.404, 0.9242, 0.25], ["N", "8e", 0.0231, 0.1706, 0.056], ["N", "8e", 0.3895, 0.7176, 0.621], ["N", "8e", 0.4471, 0.5676, 0.1203]], "relaxed_in": "r²SCAN", "starting_structure": "a measured one from the Crystallography Open Database"}, "ground_state": {"method": "r²SCAN", "program": "dft", "energy_above_hull_meV_per_atom": 0, "magnetic_order": "none"}, "notes_on_the_results": {"notes": ["By Löwdin's projections, N1's p orbital along the axis of Vzz holds 1.41 electrons, and the two across it 1.58 each on average; N2's p orbital along the axis of Vzz holds 1.63 electrons, and the two across it 1.48 each on average; N6's p orbital along the axis of Vzz holds 1.58 electrons, and the two across it 1.48 each on average. These counts move charge from anions to cations, so they compare only between sites with like neighbours, and to about 0.03 electron. In our tests an imbalance of under 0.2 electron followed the gradient poorly.", "Where the asymmetry is near 1, Vzz's sign and axis say little."]}, "run_times": {"this_property": ["r²SCAN single point with electric field gradients (72 atoms, 48 k-points): 27 s on 16 vCPUs (AMD EPYC).", "r²SCAN single point (72 atoms, 48 k-points): 46 s on 16 vCPUs (AMD EPYC).", "Together these used 19 vCPU-minutes."]}}